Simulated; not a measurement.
{"formula": "CaZnSi2O6", "space_group": "C2/c", "property": "electric field gradients and quadrupole couplings", "method": {"name": "r²SCAN", "program": "dft", "known_error": "In our tests on 74 crystals, 83 quadrupole couplings of various elements lay typically 10% from the measured ones, and within 25% four times in five, though small ones can be far off."}, "notes": ["The gradients are for atoms at rest. Vzz is the tensor's principal value of largest size. A coupling is the size of eQVzz/h, for the isotope's tabulated quadrupole moment Q (Stone, IAEA, INDC(NDS)-0833, 2021). A site's number counts its element's sites in the structure's order.", "The remaining notes are on the crystal's structure and ground state.", "The gap in r²SCAN is typically 20 to 30% too narrow, by our tests."], "structure": {"cell": {"a": 9.815, "b": 8.949, "c": 5.257, "beta": 105.94}, "sites": [["Ca", "4e", 0, 0.201, 0.25], ["Zn", "4e", 0, 0.5943, 0.25], ["Si", "8f", 0.2135, 0.0927, 0.7698], ["O", "8f", 0.1164, 0.4111, 0.1441], ["O", "8f", 0.1396, 0.2492, 0.6777], ["O", "8f", 0.1499, 0.0185, 0.0048]], "relaxed_in": "r²SCAN", "starting_structure": "a measured one from the Crystallography Open Database"}, "values": {"sites": {"Ca": {"Vzz_1e21_V_per_m2": 4.1, "asymmetry": 0.79, "isotope": "43Ca", "quadrupole_coupling_size_MHz": 4.05, "highest_NQR_line_MHz": 0.809}, "Zn": {"Vzz_1e21_V_per_m2": -1.31, "asymmetry": 0.78, "Vzz_axis": "at 77° to its shortest bond (to O)", "isotope": "67Zn", "quadrupole_coupling_size_MHz": 3.88, "highest_NQR_line_MHz": 1.06}, "Si": {"Vzz_1e21_V_per_m2": -4.47, "asymmetry": 0.51}, "O1": {"Vzz_1e21_V_per_m2": 4.9, "asymmetry": 0.47, "isotope": "17O", "quadrupole_coupling_size_MHz": 3.04, "highest_NQR_line_MHz": 0.876}, "O2": {"Vzz_1e21_V_per_m2": 5.83, "asymmetry": 0.09, "isotope": "17O", "quadrupole_coupling_size_MHz": 3.61, "highest_NQR_line_MHz": 1.08}, "O3": {"Vzz_1e21_V_per_m2": 7.86, "asymmetry": 0.23, "isotope": "17O", "quadrupole_coupling_size_MHz": 4.86, "highest_NQR_line_MHz": 1.44}}}, "ground_state": {"method": "r²SCAN", "program": "dft", "energy_above_hull_meV_per_atom": 10, "magnetic_order": "none"}, "run_times": {"this_property": ["r²SCAN single point with electric field gradients (20 atoms, 168 k-points): 6 s on 16 vCPUs (Intel Xeon)."]}}